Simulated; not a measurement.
{"formula": "Hf2CrPd", "space_group": "P4/mmm", "property": "magnetocrystalline anisotropy and orbital moments", "method": {"name": "r²SCAN with spin–orbit coupling, in the projected form, by second variation, summed by tetrahedra", "program": "dft", "known_error": "On 20 ferromagnetic metals in our tests, given their measured structures and orders, it had the measured easy direction for 16 and the anisotropy constant within a factor of two for 10, but another order can reverse its sign. r²SCAN has no unique form for spins that can tilt. On 60 random magnets with small cells, in the DFT code but with smearing, older PAW data and coarser k-meshes, the spin–orbit part in its multicollinear form, which we trust less, differed from the projected form's by a median of 21%, and had the other sign for 6. In the projected form, second variation came within 10% of self-consistent runs for 56 of the 58 of those that had both."}, "notes": ["The anisotropy is for 0 K, and includes the dipolar energy. We haven't tested the orbital moments against measurements.", "The remaining notes are on the crystal's structure and ground state.", "r²SCAN puts the magnetic metals Cr, Fe and Co too low in energy beside many of their compounds, so one that has been made can seem unstable, most of all where that element is among its competing phases.", "r²SCAN can give a metal moments that are too large, or that the real one lacks, and can choose the wrong order."], "caution": "Some of these results are doubtful; see the notes after them.", "structure": {"cell": {"a": 3.216, "c": 6.716}, "sites": [["Hf", "2g", 0, 0, 0.2394], ["Cr", "1c", 0.5, 0.5, 0], ["Pd", "1d", 0.5, 0.5, 0.5]], "relaxed_in": "r²SCAN", "starting_structure": "a calculated one from the Alexandria database"}, "values": {"anisotropy_constant_MJ_per_m3": 0.14, "anisotropy_energy_meV_per_magnetic_atom": 0.061, "easy_axis": "c", "direction_is_clear_of_the_k_point_error": false, "spin_magnetisation_T": 0.18, "orbital_moments_μB": {"spins along c": {"Hf": -0.027, "Cr": -0.061, "Pd": 0.004}, "spins along a": {"Hf": -0.028, "Cr": -0.055, "Pd": 0.0}}}, "ground_state": {"method": "r²SCAN", "program": "dft", "energy_above_hull_meV_per_atom": 97, "magnetic_order": "ferromagnetic"}, "notes_on_the_results": {"notes": ["Spin–orbit coupling is added to the collinear state by second variation. In r²SCAN the spin moments within atomic spheres are Hf −0.20, Cr 1.72 μB.", "The easy axis comes out as c. Spins at right angles to it, along a, cost 0.061 meV per magnetic atom more, so K = 0.140 MJ/m³, to within about 0.110 from the k-points and how they are summed. K is too near its error, so which direction is easier isn't settled.", "In meV per magnetic atom, the energy along a less that along c is made of +0.063 from spin–orbit coupling in second variation with smearing, +0.015 from removing the smearing and −0.017 from the dipolar fields between the atoms (without a sample's shape). Half the change in each element's spin–orbit energy is Hf −0.291, Cr +0.055, Pd +0.134. That splits what two elements cause together equally between them, and would add up to the first part if second order were exact. Here the shares add up to −0.101, which is far from it, so they are at best a rough guide to which element causes the anisotropy.", "Orbital moments are means over a site's atoms, projected on orthogonalised (Löwdin) atomic orbitals, in second variation, and positive where parallel to the atom's spin.", "The anisotropy field 2|K|/M would be 1.95 T and the hardness 2.32, but no field, magnetic hardness or energy product is given as a value, since K's sign isn't settled.", "The elements' parts nearly cancel, so second variation may be far off a self-consistent result.", "The dipolar part is summed over the spin density of the run without spin–orbit coupling. It leaves out each atom's field on itself, taking an atom to be all the points that lie nearest to it. With touching spheres as the atoms, it would be −0.016 meV per magnetic atom, in place of −0.017.", "In its projected form, r²SCAN sees the spin density only along the direction that is being tested, so a tilt of the spins away from that direction has no exchange field.", "By the DFT code's own check, second variation's spin–orbit part may be off even in sign, through terms of higher order in the coupling or too coarse a k-mesh.", "The finest k-mesh has 13,824 points. The directions' energies are summed on it by tetrahedra, which have no smearing but converge more slowly with the k-mesh. The density, the spin and orbital moments and the elements' shares have a Gaussian smearing of 0.1 eV. The PAW data and the cutoff, of 528 eV, are the defaults of the DFT code."]}, "run_times": {"this_property": ["r²SCAN single point (4 atoms, 512 k-points, spin-polarised): 8 s on 4 vCPUs (Intel Xeon).", "NumPy and SciPy, dipolar sum over the spin density: 1 s on 4 vCPUs (Intel Xeon).", "r²SCAN single point with force-theorem magnetic anisotropy, continued from the converged state, 2 runs (4 atoms, 512 k-points, spin-polarised): 60 s (4,096-point k-mesh for the non-self-consistent bands) and 2.4 min (13,824-point k-mesh for the non-self-consistent bands) on 4 vCPUs (Intel Xeon).", "Together these used 14 vCPU-minutes."]}}